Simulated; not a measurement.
{"formula": "SmCoSi", "space_group": "P4/nmm", "property": "altermagnetism and spin splitting", "method": {"name": "r²SCAN", "program": "our DFT code", "known_error": "Its classing of a given order agreed with a second analysis for all 137 antiferromagnets in our tests, so it is as sure as the calculated order and structure."}, "notes": ["These values belong to the calculated collinear order, which may well not be the real one, and another order would have others.", "In the calculated order, spins are opposed in half of the Co–Co pairs at 2.85 Å and in all at 4.03 Å. The real crystal's pattern can be another.", "The class leaves out the moments of the 4f electrons that are held in the core, and so holds only while those have no order of their own.", "The remaining notes are on the crystal's structure and ground state.", "Sm is calculated as trivalent, with its 4f electrons held in the core, so their moment and levels are left out. Its PAW file is pslibrary's, regenerated with an added f projector that was set by agreement with VASP.", "r²SCAN can give a metal moments that are too large, or that the real one lacks, and can choose the wrong order."], "caution": "The crystal's structure or ground state is in some doubt; see the notes after the results.", "values": {"is_altermagnet_without_4f_moments": false, "largest_spin_moment_within_a_sphere_without_4f_moments_μB": 0.9}, "structure": {"origin_choice": 2, "cell": {"a": 4.03, "c": 6.784}, "sites": [["Sm", "2c", 0.25, 0.25, 0.3116], ["Co", "2a", 0.75, 0.25, 0], ["Si", "2c", 0.25, 0.25, 0.8243]], "relaxed_in": "r²SCAN", "starting_structure": "a calculated one from the Materials Project"}, "ground_state": {"method": "r²SCAN", "program": "our DFT code", "energy_above_hull_meV_per_atom": 0, "magnetic_order_without_4f_moments": "antiferromagnetic"}, "notes_on_the_results": {"notes": ["It isn't an altermagnet, since a translation takes one spin's atoms to the other's, which makes the two spins' bands the same at every k-point. None of the orders that were searched is one.", "The remaining notes are on the crystal's structure and ground state.", "Learned potentials relaxed some other structures of this formula and put them higher, and DFT didn't calculate them, so one may still be lower.", "In its magnetic order, a distortion strains the crystal by up to 0.9%, which is averaged out in the structure that is given."]}}